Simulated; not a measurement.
{"formula": "Sc2ZnAl", "space_group": "Fm-3m", "property": "optical response and colour of a metal", "method": {"name": "r²SCAN", "program": "dft", "known_error": "In our tests on 21 metals, its reflectance near 633 nm missed the measured one by 4 percentage points in the median, but by 19 to 28 in copper, TiN and AuAl₂, and in an earlier test by 38 in VN."}, "notes": ["The spectrum is that of independent particles, without local fields or spin–orbit coupling. The free electrons' damping isn't calculated, but taken as 0.1 eV. The transitions between bands are smeared by 0.1 eV, and their lifetimes, which would smooth peaks and dips, are left out.", "A reflectance is a flat surface's at normal incidence, and the colour is that of its mirror reflection in daylight. They and ε are means over polarisations. The film is free-standing and has that mean ε, and the sunlight is AM1.5G. The sphere is far smaller than the wavelength, and a value for a range is a mean over photon energy.", "The lowest plasmon is taken as the first energy at which ε₁ rises through zero with an ε₂ under 2, or under 5 if that zero is sharp. The strongest peak of energy loss can lie far higher. Over 8 eV ε₁ often grazes zero, so the plasmon can be many eV wide, and another zero could have counted. Its energy hasn't been tested against measurement."], "values": {"unscreened_plasma_energy_of_free_electrons_eV": 3.58, "lowest_plasmon_eV": 13.83, "interband_onset_eV": null, "reflectance_percent": {"450 nm": 51, "550 nm": 55, "633 nm": 59, "650 nm": 59}, "permittivity_at_633_nm": {"ε1": -1.8, "ε2": 26}, "interband_ε2": {"0.5 eV": 24, "0.75 eV": 5.0, "1 eV": 8.0, "1.25 eV": 16, "1.5 eV": 35, "2 eV": 25, "3 eV": 12, "5 eV": 7.2}, "plasmonic_quality_−ε1/ε2_at_633_nm": 0.07, "colour_CIELAB": {"L*": 79, "a*": 1, "b*": 5, "C*": 5}, "sunlight_absorbed_by_an_opaque_piece_percent": 46, "daylight_through_a_10_nm_film_percent": 22, "absorption_of_a_small_sphere_in_water_um2_per_um3": {"400 to 700 nm": 16, "700 to 1350 nm": 3.0}, "mean_interband_ε2_from_800_to_2500_nm": 15}, "structure": {"cell": {"a": 6.717}, "sites": [["Sc", "8c", 0.25, 0.25, 0.25], ["Zn", "4a", 0, 0, 0], ["Al", "4b", 0.5, 0.5, 0.5]], "relaxed_in": "r²SCAN", "starting_structure": "a calculated one from the Materials Project"}, "ground_state": {"method": "r²SCAN", "program": "dft", "energy_above_hull_meV_per_atom": 0, "magnetic_order": "none"}, "notes_on_the_results": {"notes": ["The mean ε₁ first rises through zero at 0.78 eV, but with an ε₂ of 7.4 that is too damped to count as a plasmon. The lowest zero that is sharp, or has little loss, is the plasmon at 13.83 eV.", "Up to 8 eV, the mean ε₂ of the transitions between bands has local peaks of 37 at 0.4 eV, 35 at 1.6 eV, 11 at 6.0 eV and 3.7 at 7.5 eV. It is already over 1 at 0.3 eV, the lowest energy that is looked at, so no onset is given. A clear window, in which it stays under 1 just above the plasmon, is looked for only where the plasmon lies under 5 eV.", "Between 0.5 and 5 eV, a small sphere of it in water absorbs with its most prominent peak at 4.48 eV, where its cross-section for each volume is 70 μm² per μm³ and ε is −1.4 + 6.1i. The sphere's plasmon needs ε₁ near −3.5 and a small ε₂."]}, "run_times": {"this_property": ["r²SCAN single point with independent-particle optics (4 atoms, 9×9×9 k-mesh, 33 empty bands, k·p interpolation between the k-points): 51 s on 4 vCPUs (AMD EPYC)."]}}